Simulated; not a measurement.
{"formula": "MgTa2Ir3Sb3", "space_group": "Cc", "property": "point defect", "of": {"defect": "Ta vacancy", "site": ["Ta", "4a", 0.0048, 0.4168, 0.0051]}, "method": {"name": "r²SCAN supercell at one k-point, searched from several starting structures in PBEsol, corrected for its size, and set against HSE06's band edges", "program": "VASP 6.6.1, with our DFT code for the band edges and the permittivity, and pydefect 0.10.1 for the correction"}, "notes": ["This method has missed carriers that trap themselves on low-spin Co in its oxides, so it may miss one on Ir here, and a level near a band edge may in truth be deeper.", "Each charge's spin was chosen at a k-point that splits degenerate levels, and in PBEsol unless another came close there, so a higher one may be the true one."], "caution": "Some of these results are doubtful; see the notes after them.", "structure": {"cell": {"a": 7.608, "b": 13.17, "c": 7.614, "beta": 109.51}, "sites": [["Mg", "4a", 0, 0.0856, 0], ["Ta", "4a", 0.0027, 0.2517, 0.5052], ["Ta", "4a", 0.0048, 0.4168, 0.0051], ["Ir", "4a", 0.3644, 0.4065, 0.1145], ["Ir", "4a", 0.3721, 0.2402, 0.6373], ["Ir", "4a", 0.3969, 0.0833, 0.1368], ["Sb", "4a", 0.2417, 0.0774, 0.7565], ["Sb", "4a", 0.2508, 0.2468, 0.2578], ["Sb", "4a", 0.2662, 0.4198, 0.7488]], "relaxed_in": "r²SCAN", "starting_structure": "a calculated one from the Open Quantum Materials Database"}, "values": {"host_band_gap_eV": 1.52, "stable_charges": [0, -1, -3], "further_charges_may_be_stable": true, "transition_levels": [{"charges": "0/-1", "above_valence_band_eV": null, "below_conduction_band_eV": null}, {"charges": "-1/-3", "above_valence_band_eV": null, "below_conduction_band_eV": null}], "formation_energy_with_fermi_level_at_valence_band_top_eV": {"0": null, "-1": null, "-2": 4.44, "-3": 5.01}, "formation_energy_with_fermi_level_in_mid_gap_eV": null, "growth_for_these_energies": {"favours_the_defect": "most", "chemical_potentials_from_elements_at_0_K_eV": {"Ta": -1.22}, "in_equilibrium_with": ["solid TaIr₃ from the Materials Project", "solid Mg₃Sb₂ from the Materials Project", "solid IrSb₂ from the Materials Project"]}, "opposite_growth": {"chemical_potentials_from_elements_at_0_K_eV": {"Ta": -0.26}, "in_equilibrium_with": ["solid Mg₃Sb₂ from the Materials Project", "solid Ta₃Ir (structure by analogy)", "solid Ta₅Sb₄ from the Materials Project"], "adds_to_formation_energy_eV": 0.96}, "unpaired_electrons": {"0": 1, "-1": 0, "-3": 2}}, "ground_state": {"method": "r²SCAN", "program": "our DFT code", "energy_above_hull_meV_per_atom": 0, "magnetic_order": "none"}, "notes_on_the_results": {"notes": ["Charges from +3 to −3 were calculated, in a supercell of 54 atoms whose images lie 9.8 Å apart. There, at one mean-value k-point, away from Γ, VASP relaxed 18 defect structures with PBEsol, and then, with r²SCAN, the best at each charge that the defect held. A relaxation stops, often at its first step in the second functional, once it is predicted to gain under 4 meV more in the first or 8 meV in the second, and that gain is counted. One that runs out of steps may have up to 50 meV left. The size correction (after Kumagai and Oba) uses a static permittivity of 22 to 23 by axis. Of two sites it is on the one that is lowest at a charge of +1, by 0.06 eV in PBEsol. Its other charges were started only there, and on another site its levels may differ.", "Aligned by the mean electrostatic potential, HSE06's valence-band top lies 0.27 eV below r²SCAN's, and its conduction-band bottom 0.16 eV above r²SCAN's, whose gap is 1.09 eV with the supercell's settings. These values leave out spin–orbit coupling, which narrows the ground state's gap by 0.10 eV. Unless it is said below, a deep level stays put while those edges move, so its depth changes by that edge's shift.", "At a charge of 0, −1 and −3 the hole has a wide orbital made of the band's own states, so that hole's energy is counted from the valence-band top, and moves with it from r²SCAN to HSE06. It isn't clear whether one of its orbitals shifts with a band edge from r²SCAN to HSE06, which leaves its formation energy unsettled.", "At a charge of 0, with one unpaired electron and 33% of the atoms' spin on one Ir, its 4 nearest Ir (at first 2.58 to 2.65 Å away) move about 0.1 Å outwards, and its 4 nearest Sb (at first 3.08 to 3.13 Å away) move about 0.05 Å inwards. At a charge of −1, its 4 nearest Ir (at first 2.58 to 2.65 Å away) move about 0.1 Å outwards, and its 4 nearest Sb (at first 3.08 to 3.13 Å away) move about 0.05 Å inwards. At a charge of −3, with two unpaired electrons and 38% of the atoms' spin on three Ir, its 4 nearest Ir (at first 2.58 to 2.65 Å away) move about 0.2 Å outwards, and its 4 nearest Sb (at first 3.08 to 3.13 Å away) move about 0.1 Å inwards.", "The following capture's numbers are only for information, and aren't settled, since a carrier has a wide orbital, which so small a cell confines. At a charge of −2 the defect can capture an electron from the conduction-band bottom, which frees 0.95 eV. The atoms then move, by 1.7 amu^½ Å in mass-weighted distance, and give 0.11 eV to phonons, so the emission peaks at 0.84 eV. Of that relaxation, 0.04 eV is the correction for the cell's size, mostly for the ions' polarisation beyond it. The motion and its forces are only those within the cell. They relax too little within the cell for the phonons' energy to be told from noise, but by a classical estimate the band is 0.18 eV wide at half its height at 300 K. As it came, that energy is 20 meV, for a Huang–Rhys factor of 5.5, which is only for information. The two states' parabolas cross 1.6 eV up, which is the classical barrier to capture without light. Any error in HSE06's gap passes into these energies. This capture is at the level (−2/−3), 0.57 eV above the valence-band top and 0.95 eV below the conduction-band bottom. That isn't among the levels above, since the state at a charge of −2 misses being stable by 0.11 eV where it comes nearest. In that state, with three unpaired electrons and 45% of the atoms' spin on four Ir, its 4 nearest Ir (at first 2.58 to 2.65 Å away) move about 0.15 Å outwards, and its 4 nearest Sb (at first 3.08 to 3.13 Å away) move about 0.1 Å inwards.", "These further numbers aren't settled. A state at a charge of +1 isn't counted, since a carrier is too loosely held for this method to be trusted on its energy. If it is counted, then by r²SCAN's own states, at +1, 0, −1, −2 and −3, (+1/0) lies 0.14 eV above the valence-band top. A carrier in a wide orbital is counted from its band edge there, and moves with it from r²SCAN to HSE06. The energy of so spread a hole depends on the cell. At its one k-point, the perfect crystal's highest filled level lies 0.13 eV below the valence-band top.", "A separate search, for the crystal's doping limits, found this defect lower, with a formation energy at the valence-band top of 5.70 eV at a charge of −4 and 6.93 eV at −5, though perhaps on another site. So a stable charge or a level may be missing or wrong here.", "These numbers aren't settled, and are only for information. With the Fermi level at the valence-band top, the formation energy came out at 3.29 eV at a charge of 0 and 3.64 eV at −1. Counted from the valence-band top, the runs put the level (0/−1) at 0.35 eV and the level (−1/−3) at 0.69 eV. In mid-gap the formation energy came out at 2.73 eV.", "The remaining notes are on the crystal's structure and ground state.", "Without spin–orbit coupling, a narrow gap in r²SCAN of a compound of Sb, Te, Hg or Tl can be too wide as well as too narrow."], "on_the_method": {"known_error": "This sort of defect wasn't checked systematically, but donors' levels deeper than 0.1 eV were 0.4 eV from measured ones on average, and anion vacancies' 0.6 eV; formation energies were 0.5 eV off for Schottky and Frenkel pairs, nearly all in halides, and a like calculation of neutral oxygen vacancies was 0.8 eV off."}}, "run_times": {"this_property": ["Our DFT code, r²SCAN single point (18 atoms, 3×3×3 k-mesh): 22 s on 4 vCPUs (Intel Xeon).", "Our DFT code, HSE06 single point with band energies (18 atoms, 36 k-points, bands at 2 k-points): 4.2 min on 16 vCPUs (Intel Xeon).", "Our DFT code, r²SCAN single point with band energies (18 atoms, 63 k-points, bands at 4 k-points): 38 s on 4 vCPUs (Intel Xeon).", "Our DFT code, r²SCAN DFPT Γ-point phonons, permittivity and Born charges with their ground state (18 atoms, 4×4×4 k-mesh, further k-points of its own for the field's response): 5.5 min on 16 vCPUs (Intel Xeon).", "pydefect, finite-size charge corrections, 25 runs: 1 to 3 s each on 4 vCPUs, summing to 59 s.", "Its runs, timed or not, include those on the perfect crystal, and any on an element, but not those behind its hull of competing phases."]}}